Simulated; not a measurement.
{"formula": "SrCo2(PO4)2", "space_group": "P-1", "property": "band gap", "method": {"name": "HSE06, without phonons or spin–orbit coupling", "program": "dft", "known_error": "In our tests on 44 magnetic insulators of 3d metals, HSE06 missed the measured gap, mostly an edge of absorption, by 0.7 eV on average, and was usually too wide."}, "notes": ["The least direct gap is taken within one spin.", "HSE06's band edges were sought on its k-mesh, at points where the ground state's bands lie at or near their edges, and where its own levels pointed to a narrower gap. So a place that symmetry doesn't fix is usually taken from those bands, and is only rough.", "Excitations within a partly filled d shell can absorb light far below this gap.", "Coordinates of k are in the reciprocal axes of the conventional cell.", "The remaining notes are on the crystal's structure and ground state.", "r²SCAN+U can choose the wrong magnetic order, or give one to a crystal that really has none."], "structure": {"cell": {"a": 5.02, "b": 8.661, "c": 9.294, "alpha": 114.27, "beta": 102.92, "gamma": 92.97}, "sites": [["Sr", "2i", 0.225, 0.2336, 0.0531], ["Co", "2i", 0.1592, 0.4174, 0.706], ["Co", "2i", 0.3845, 0.1082, 0.4145], ["P", "2i", 0.106, 0.7805, 0.6894], ["P", "2i", 0.3066, 0.7081, 0.187], ["O", "2i", 0.0088, 0.3347, 0.8414], ["O", "2i", 0.0092, 0.6196, 0.7066], ["O", "2i", 0.0267, 0.9355, 0.8186], ["O", "2i", 0.0695, 0.2313, 0.4783], ["O", "2i", 0.3553, 0.7538, 0.0535], ["O", "2i", 0.4165, 0.7958, 0.6992], ["O", "2i", 0.423, 0.8662, 0.3588], ["O", "2i", 0.4406, 0.5568, 0.2007]], "relaxed_in": "r²SCAN+U (U = 2.3 eV on Co)", "starting_structure": "a calculated one from the Materials Project"}, "values": {"band_gap_eV": 4.81, "gap_type": "between opposite spins", "valence_top_at": "near k = (0.16, 0.01, 0.11)", "conduction_bottom_at": "Γ", "least_direct_gap_eV": 5.06, "least_direct_gap_at": "near k = (0.47, −0.24, 0.16)", "sizes_of_the_largest_moments_within_atomic_spheres_μB": {"Co": 2.56}}, "ground_state": {"method": "r²SCAN+U", "program": "dft", "energy_above_hull_meV_per_atom": 0, "band_gap_eV": 3.69, "magnetic_order": "ferrimagnetic"}, "notes_on_the_results": {"notes": ["The valence top is in the spin of the negative moments, and the conduction bottom in the other.", "At their nearest, the two edges' k-points lie 0.25 Å⁻¹ apart.", "The remaining notes are on the crystal's structure and ground state.", "Its opposed Co moments are equal, as in an antiferromagnet, and it counts as ferrimagnetic only because no symmetry relates their sites."]}, "run_times": {"this_property": ["HSE06 single point with band energies (26 atoms, 16 k-points, bands at 3 k-points, spin-polarised): 69 s on 16 vCPUs (AMD EPYC)."]}}